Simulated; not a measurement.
{"formula": "Sr2Pt3CuGa4", "space_group": "P-4m2", "property": "orbital make-up of the electronic states", "method": {"name": "r²SCAN, with Löwdin's projections of the states", "program": "our DFT code", "known_error": "In our tests on 61 crystals, our DFT code and VASP agreed within 0.05 eV on a centre and 1 point on a share nine times in ten, but another choice of orbitals often changes a share by 10 to 60% of itself, and typically moves a centre by 0.1 eV, or by 0.3 for an early metal's d and 0.7 for a metal's p."}, "notes": ["Our DFT code projects the states on free atoms' orbitals, made orthogonal by Löwdin's method, and our own script averages over energy, so counts and shares are approximate.", "A shell's centre is the mean energy of the middle 80% of its filled states, over all its element's atoms, and its marks are the means around their 10% and 90% points. Its count includes its share of the bonds, so a formally empty shell has one too.", "Energies are from the Fermi level, and states are counted down to −12 eV, or −17 for Ga 4s and Ga 4p. A shell may have gaps between its marks, so its centre is a mean and needn't be a level. Weight in a distant band can pull a mark far out, and the centre too.", "Densities of states are of both spins, and are converged to about 5%, except beside narrow peaks and in dips. Those at the Fermi level are averaged over about 0.1 eV, so beside a steep edge they take in its tail.", "The rest of the states lies in shells that aren't named, such as most elements' outer s, or in no orbital, as between the atoms. Most metals' empty p shells aren't projected on, so their neighbours' counts and shares take in part of that weight.", "The empty d shell of Sr is projected on for the shares, and not for the counts.", "The d shell of Sr is wide enough to take in part of the neighbours' states, so its weight at the Fermi level can be too high.", "These states are calculated without spin–orbit coupling, which would split Pt 5d."], "values": {"filled_shells": {"Pt 5d": {"electrons_per_atom": 9.1, "centre_eV": -3.51, "lower_mark_eV": -5.0, "upper_mark_eV": -2.2}, "Cu 3d": {"electrons_per_atom": 9.7, "centre_eV": -3.17, "lower_mark_eV": -4.0, "upper_mark_eV": -2.6}, "Ga 4s": {"electrons_per_atom": 1.4, "centre_eV": -6.59, "lower_mark_eV": -8.9, "upper_mark_eV": -1.4}, "Ga 4p": {"electrons_per_atom": 2.3, "centre_eV": -3.14, "lower_mark_eV": -6.3, "upper_mark_eV": -0.4}}, "states_at_the_fermi_level_per_eV_per_atom": 0.44, "mean_states_per_eV_per_atom_in_ranges_from_the_fermi_level": {"−1.5 to 0 eV": 0.39, "−0.3 to 0 eV": 0.45, "0 to 0.3 eV": 0.46, "0 to 1.5 eV": 0.41}, "shares_at_the_fermi_level_percent": {"Ga 4p": 45, "Sr 4d": 19, "Pt 5d": 19, "Ga 4s": 6, "Cu 3d": 2, "the rest": 9}, "states_at_the_fermi_level_per_eV_per_atom_of_its_element": {"Sr 4d": 0.42, "Pt 5d": 0.28, "Cu 3d": 0.11, "Ga 4s": 0.069, "Ga 4p": 0.5}}, "structure": {"cell": {"a": 4.393, "c": 10.156}, "sites": [["Sr", "2g", 0, 0.5, 0.2461], ["Pt", "1a", 0, 0, 0], ["Pt", "2g", 0, 0.5, 0.63], ["Cu", "1b", 0.5, 0.5, 0], ["Ga", "1c", 0.5, 0.5, 0.5], ["Ga", "1d", 0, 0, 0.5], ["Ga", "2g", 0, 0.5, 0.8805]], "relaxed_in": "r²SCAN", "starting_structure": "a calculated one from the Alexandria database"}, "ground_state": {"method": "r²SCAN", "program": "our DFT code", "energy_above_hull_meV_per_atom": 3, "magnetic_order": "none"}, "notes_on_the_results": {"notes": ["Within 1.5 eV of the Fermi level the density of states, per eV and atom and averaged over about 0.1 eV, is highest (0.52) at +0.45 eV. Within 1.5 eV of the Fermi level it is lowest (0.30) at −1.35 eV."]}, "run_times": {"this_property": ["Our DFT code, r²SCAN single point with density of states, 2 runs (10 atoms, 256 k-points, 1,575-point k-mesh for the density of states): 33 to 37 s each on 16 vCPUs (AMD EPYC).", "Of these, the runs added for the analysis of the shells (methods run: r²SCAN) used 9.9 vCPU-minutes.", "Of these, the runs added for the analysis of the Fermi level (methods run: r²SCAN) used 8.8 vCPU-minutes.", "A calculation may also rest on runs that weren't added for it."]}}